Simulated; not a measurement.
{"formula": "LuPt3", "space_group": "Pm-3m", "property": "relaxed structure and formation energy", "method": {"name": "r²SCAN", "program": "our DFT code", "known_error": "On alloys and other crystals with few anions or none in our tests, it missed measured formation enthalpies by 0.05 eV per atom and volumes by 1.5% on average. Its competing phases and elements may have used one too. Put on one zero, their energies agreed within 0.13 meV per atom in nine of ten, but about one magnetic run in fifty ended in another state."}, "notes": ["A learned potential took the relaxation's first steps, and DFT finished it. No distortion of lower symmetry was looked for, except any that an order of spins or orbitals brings, so the crystal may be unstable against one.", "The values with spin–orbit coupling rest on a further run, with no atom moved. All the others leave it out. In our tests on six compounds, our DFT code and VASP differed by 0.01 eV per atom on average in the coupling's effect on the formation energy.", "The hull is built from a list of measured and predicted phases of these elements, in the same method. Most of those were relaxed by a learned potential and then loosely by DFT, which in a few left the potential's cell as it was.", "In our tests the cohesive energies of 22 transition metals missed by 0.4 eV per atom on average, and a compound carries its elements' errors in proportion.", "The states at the Fermi level are averaged over about 0.1 eV.", "The formation energy is relative to hcp Lu (ferromagnetic in r²SCAN, unlike the real metal; the moments lower it by about 25 meV per atom) and fcc Pt.", "Our list of phases has no other structure of this formula, so none was compared."], "structure": {"cell": {"a": 4.052}, "sites": [["Lu", "1a", 0, 0, 0], ["Pt", "3c", 0, 0.5, 0.5]], "relaxed_in": "r²SCAN", "before_relaxation": {"source": "a measured one from the Crystallography Open Database", "space_group": "Pm-3m", "cell": {"a": 4.027}, "sites": [["Lu", "1a", 0, 0, 0], ["Pt", "3c", 0, 0.5, 0.5]]}}, "values": {"formation_energy_eV_per_atom": -1.12, "energy_above_hull_meV_per_atom": 0, "cohesive_energy_eV_per_atom": 6.46, "band_gap_eV": 0.0, "states_at_fermi_level_per_eV_per_atom": 0.74, "unenhanced_sommerfeld_coefficient_mJ_per_K2_per_mol_of_atoms": 1.75, "density_g_per_cm3": 18.98, "volume_Å3_per_atom": 16.63, "magnetic_order": "none", "formation_energy_with_spin_orbit_eV_per_atom": -1.085, "band_gap_with_spin_orbit_eV": 0.0, "states_at_fermi_level_with_spin_orbit_per_eV_per_atom": 0.72, "dimensions_of_bonding": 3, "is_polar": false, "nearest_neighbours_Å": {"Lu–Pt": 2.87}, "neighbours": {"Lu": "12 Pt at 2.87 Å [cuboctahedron]", "Pt": "4 Lu at 2.87 Å and 8 Pt at 2.87 Å [cuboctahedron]"}, "lowest_mixture_of_other_formulas": [{"formula": "LuPt5", "space_group": "Cmmm", "share_of_atoms": 0.6, "formation_energy_eV_per_atom": -0.729, "structure_is_from": "Alexandria"}, {"formula": "Lu3Pt5", "space_group": "Cmcm", "share_of_atoms": 0.4, "formation_energy_eV_per_atom": -1.274, "structure_is_by_analogy": true}], "energy_above_that_mixture_meV_per_atom": -173}, "measured": ["Measured at an unlisted temperature: a = 4.027 Å (Erdmann and Keller, Journal of Solid State Chemistry 7, 40, 1973; COD 1523563). The relaxed volume is 1.9% larger.", "Measured: volume 16.33 Å³/atom (diffraction)."], "notes_on_the_results": {"notes": ["The relaxed crystal is itself among the listed phases, one from the Materials Project, and the Materials Project or the COD lists a sample in its space group.", "No lower state came from starting with parallel spins."]}, "run_times": {"relaxation_and_ground_state": ["Our DFT code, r²SCAN single point, 4 runs (4 atoms): from 3 s (500 k-points, light settings) to 6 s (128 k-points, spin-polarised) on 4 vCPUs, summing to 18 s.", "Our DFT code, r²SCAN relaxation, 2 runs (4 atoms, 5 steps): 11 s (3,456 k-points) and 15 s (9×9×9 k-mesh) on 4 vCPUs.", "Our DFT code, r²SCAN single point with band energies (4 atoms, 686 k-points, bands at 140 k-points): 9 s on 4 vCPUs (Intel Xeon).", "Our DFT code, r²SCAN single point with density of states (4 atoms, 2,048 k-points): 7 s on 4 vCPUs (Intel Xeon).", "Our DFT code, r²SCAN+SOC single point with density of states (4 atoms, 2,048 k-points): 5 s on 16 vCPUs (AMD EPYC).", "Together these used 5.3 vCPU-minutes."]}}